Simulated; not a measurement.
{"film": "amorphous In–Zn oxide (In:Zn = 1:3)", "defect": "one added H", "method": "Plane-wave PAW DFT in VASP 6.6.1, with the potentials In_d, Ga_d_GW, Zn, O and H, at 450 eV, in a periodic amorphous cell of about 72 metal atoms, made self-consistent at the one k-point (¼, ¼, ¼). Each run begins with a rough one in PBEsol, which in a charged cell gives a BRMIX warning, as it starts from neutral atoms. Every run is a single point at a structure that r²SCAN relaxed in our DFT code, in a cell that a learned potential had quenched. A defect's structure is a minimum from a search about one site. It needn't be the lowest there, nor its charge the stable one. The cell has one defect for about 100 O, and a uniform background cancels any charge. Its O are matched to the perfect film's by the least movement, which also names any vacant site, and a distance from the defect is from the nearest of that site and its H. r²SCAN and LAK are meta-GGAs, and HSE06 is a screened hybrid. A quadrupole coupling, as NMR sees it, is C_Q = eQV_zz/h, where V_zz is the largest principal value in size of the electric field gradient at the nucleus, with the atoms at rest and no spin. η is that tensor's asymmetry, from 0 to 1, and near 1 the sign of C_Q means little. Q is 2.85783 for ²H, −25.58 for ¹⁷O, 772 for ¹¹⁵In, 107 for ⁷¹Ga and 122 for ⁶⁷Zn, in mb (Pyykkö, Mol. Phys. 116, 1328, 2018), the last good to 8%. The cores are frozen, so their polarisation is left out. The atoms described are any H, any hydroxyl's O, the nearest metal to any H on metal and, where electrons are trapped, the nearby metal or pair of metals whose spheres gain most s electrons in r²SCAN. Beside an H, those must also match the metals that hold the electrons in our DFT code. If that leaves no O or no metal, the most changed one is added, which is that within 4 Å whose 1s level the defect moves most, up or down. In, Ga and Zn count as bonded to O within 2.65, 2.35 and 2.5 Å, and to H within 2.45, 2.2 and 2.25, and H to O within 1.3.", "film's_making": "The film is modelled by 7 cubic, periodic and stoichiometric cells of 153 atoms, with no surface and no hydrogen of their own. A learned potential cooled each from a melt, at 30 K/ps from 1,900 to 700 K, at no pressure. Most compositions were cooled more slowly, but those like this one then tend to crystallise. 3 more of this film's cells were dropped for beginning to crystallise. r²SCAN relaxed the cells to zero pressure, though a cube keeps a shear stress of about 1 GPa, and aged them: it put a vacancy (neutral, and +2) or a proton at each O, or a hydride beside each metal atom, relaxed, undid that and relaxed again, and kept any form that was over 0.04 eV lower with no O–O or metal–metal bond. A wider search can still find lower ones. A sputtered or ALD film isn't made so, and its structure may differ.", "known_errors": "Against PySCF's r²SCAN with all electrons in 11 small molecules, the gradients at In, Ga and Zn were on average 10 to 12% too small with the usual potentials, and 2 to 4% with semicore ones, which free the next s and p shells. With either they were about 4% too small at O, and 3% too large at H. In four cells of amorphous InGaZnO₄, semicore potentials raised In's by 10%, Ga's by 9% and Zn's by 4%. No value here is corrected for that. In five defects' cells with the usual potentials, a cutoff of 600 eV or four k-points moved an element's in r²SCAN by under 1% on average. No larger cell was tried, and no second code has repeated a film.", "lab_check": "Against seven measured couplings of Zn, Ga and O in crystalline oxides and hydroxides, r²SCAN's median miss was 20%, which misses our bar of 15%, LAK's 20% and HSE06's 18%. r²SCAN's were 20 to 26% too small at three Ga, 43% at the one Zn, and up to 17% too large at three O. With semicore potentials, which we tried afterwards, its median miss was 18%. We found none at In or H, or in a film.", "series": "Quadrupole couplings: added H atoms in amorphous In–Zn oxide (In:Zn = 1:3)", "cell": {"name": "cell 1, site 89", "atoms_with_no_defect": "In18 Zn54 O81", "side_Å": 12.35, "film's_density_g/cm³": 6.03}, "charge": "+1", "hydrogen_is": "a hydroxyl", "atoms_within_4_Å_of_the_defect_or_described_below,_by_their_numbers_in_this_cell,_xyz_in_Å": "H 153: 0.00 0.00 0.00; O 108: -0.26 -0.93 0.06; O 143: -1.18 1.89 0.61; Zn 56: 0.20 -1.23 2.04; Zn 52: -2.17 -0.93 -0.46; O 125: 1.84 -0.27 -1.61; Zn 53: 0.51 -1.61 -1.90; Zn 27: 0.63 2.66 0.84; Zn 60: 1.11 1.47 -2.24; Zn 34: 2.77 -0.93 0.03; Zn 63: -1.99 1.92 -1.23; O 119: 0.01 0.54 2.99; O 151: 2.17 -1.04 1.89; In 17: -2.00 1.06 2.35; O 106: -2.99 -0.50 1.25; O 112: 1.73 2.72 -0.87; O 89: -2.89 0.31 -1.80; O 92: -0.57 2.49 -2.36; O 140: -0.78 -1.26 -3.37; O 81: 2.24 2.25 1.89; O 101: 0.41 -3.52 -1.60; O 96: -2.68 -2.75 -0.70; O 138: -1.09 -2.25 3.08", "nuclei": [{"nucleus": "²H of atom 153", "is": "a hydroxyl's H", "neighbours_(and_how_many_O_each_metal_has)": "nearest O at 0.969 and 2.31 Å; its O has Zn at 1.98 Å (4 O), Zn at 2.05 Å (4 O), Zn at 2.21 Å (4 O)", "C_Q_MHz": {"r²SCAN": 0.292, "LAK": 0.293, "HSE06": 0.294}, "η": {"r²SCAN": 0.06, "LAK": 0.06, "HSE06": 0.06}}, {"nucleus": "¹⁷O of atom 108", "is": "a hydroxyl's O", "neighbours_(and_how_many_O_each_metal_has)": "Zn at 1.98 Å (4 O), Zn at 2.05 Å (4 O), Zn at 2.21 Å (4 O); H at 0.969 Å", "from_the_defect_Å": 0.97, "in_the_perfect_film": "Zn at 1.88 Å (4 O), Zn at 1.91 Å (4 O), Zn at 1.96 Å (4 O)", "moved_from_there_Å": 0.07, "in_the_perfect_film_in_r²SCAN": {"C_Q_MHz": -3.78, "η": 0.97}, "C_Q_MHz": {"r²SCAN": -6.02, "LAK": -6.42, "HSE06": -6.03}, "η": {"r²SCAN": 0.67, "LAK": 0.61, "HSE06": 0.67}}, {"nucleus": "⁶⁷Zn of atom 52", "is": "the most changed metal within 4 Å", "neighbours": "O at 1.91, 1.94, 1.96 and 1.98 Å; nearest metal Zn at 2.91 Å", "from_the_defect_Å": 2.41, "in_the_perfect_film": "O at 1.88, 1.94, 1.96 and 2.02 Å; nearest metal Zn at 2.86 Å", "moved_from_there_Å": 0.13, "in_the_perfect_film_in_r²SCAN": {"C_Q_MHz": -15.2, "η": 0.39}, "C_Q_MHz": {"r²SCAN": 7.5, "LAK": 7.8, "HSE06": 7.8}, "η": {"r²SCAN": 0.38, "LAK": 0.39, "HSE06": 0.43}}], "other_atoms_within_4_Å": {"columns": "the atom (and its neighbours), its distance from the defect in Å, C_Q in MHz in the perfect film in r²SCAN, the same here in r²SCAN, LAK and HSE06, and η here in r²SCAN", "rows": ["O 143 (InZn3) 2.31 2.77 2.70 2.60 2.76 0.19", "Zn 56 (4 O) 2.39 16.8 -19.3 -19.6 -20.0 0.55", "O 125 (InZn3) 2.46 -1.35 -1.13 -1.04 -1.12 0.66", "Zn 53 (4 O) 2.54 15.9 29.3 30.1 30.1 0.77", "Zn 27 (4 O) 2.86 45.0 21.9 22.4 -22.7 0.99", "Zn 60 (4 O) 2.90 37.3 32.8 33.4 33.1 0.22", "Zn 34 (4 O) 2.92 19.4 18.2 18.5 18.5 0.43", "Zn 63 (4 O) 3.02 25.2 20.2 20.6 20.7 0.49", "O 119 (In3Zn, was In3Zn2) 3.04 1.81 4.43 4.15 4.69 0.54", "O 151 (InZn3) 3.06 1.23 1.05 0.86 1.18 0.07", "In 17 (5 O) 3.26 228 242 240 254 0.44", "O 106 (InZn3) 3.28 -2.96 -3.06 -2.95 -3.17 0.93", "O 112 (InZn3) 3.33 1.60 2.30 2.17 2.44 0.57", "O 89 (InZn3) 3.42 4.54 4.66 4.44 4.80 0.01", "O 92 (Zn4) 3.48 -1.01 -1.11 -1.07 -1.14 0.48", "O 140 (InZn3) 3.68 1.84 -1.95 -1.80 -2.11 0.85", "O 81 (In2Zn2) 3.69 -1.24 2.58 2.41 2.76 0.34", "O 101 (Zn4) 3.89 -1.65 -1.86 -1.78 -1.91 0.98", "O 96 (Zn4) 3.91 2.06 2.25 2.11 2.32 0.47", "O 138 (InZn3) 3.97 1.40 1.44 1.37 1.52 0.88"]}, "run_times": ["r²SCAN ground state, with core levels and field gradients, in VASP, 2 runs (153 to 154 atoms): 273 to 464 s each on 16 vCPUs (AMD EPYC).", "LAK ground state, with core levels and field gradients, in VASP (154 atoms): 621 s on 16 vCPUs (AMD EPYC).", "HSE06 ground state, with core levels and field gradients, in VASP (154 atoms): 2,775 s on 16 vCPUs (AMD EPYC)."]}